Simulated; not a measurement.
{"formula": "ZrO2", "space_group": "Pca2_1", "property": "point defect", "of": {"defect": "interstitial Mn"}, "method": {"name": "HSE06 supercell at one k-point, with the atoms relaxed from where r²SCAN left them after a search in PBEsol, and corrected for its size", "program": "VASP 6.6.1, with our DFT code for the band gap and the permittivities, and pydefect 0.10.1 for the correction", "known_error": "Twelve levels of V to Ni in five semiconductors, none an oxide or halide, lay 0.2 eV too near the valence band on average and up to 0.75; those tests had no relaxation in the hybrid. This method failed a later check on impurities of many sorts, though it would have passed without the cases in Ge. It missed 11 of 52 measured levels, and we allowed at most a fifth. With each missed one put at a band edge, it was off by 17% of the gap on average, and a guess of mid-gap by 24%. That leaves out 54 more, which it hadn't settled or hadn't been run for. Of the 33 in hosts other than Ge it missed 2, and was off by 9%, against that guess's 24%."}, "notes": ["Charges from +5 to −3 were calculated, in a supercell of 96 atoms whose images lie 10.6 Å apart. There, at one mean-value k-point, away from Γ, VASP relaxed 62 defect structures with PBEsol, and then, with r²SCAN, the best at each charge that the defect held. A relaxation stops, often at its first step in the second functional, once it is predicted to gain under 4 meV more in the first or 8 meV in the second, and that gain is counted. One that runs out of steps may have up to 50 meV left. The size correction (after Kumagai and Oba) uses a static permittivity of 22 to 28 by axis.", "VASP then relaxed the perfect cell and ten of the defect's structures in HSE06, on the same lattice. The perfect cell's atoms moved by up to 0.02 Å, which gained 0.04 eV, and the defect's structures were given the same moves beforehand. The valence-band top is the perfect cell's highest level, moved by r²SCAN's step from its k-point to the true top. The gap of 5.51 eV is HSE06's by our DFT code on r²SCAN's structure, plus the 0.01 eV by which relaxing widened it at the cell's k-point.", "Only its likeliest places were calculated, so a lower one may have been missed.", "The remaining notes are on the crystal's structure and ground state.", "The gap in r²SCAN is typically 20 to 30% too narrow, by our tests."], "caution": "Some of these results are doubtful; see the notes after them.", "values": {"stable_charges": null, "transition_levels": null}, "structure": {"cell": {"a": 5.287, "b": 5.073, "c": 5.098}, "sites": [["Zr", "4a", 0.0306, 0.2336, 0], ["O", "4a", 0.1342, 0.4323, 0.3582], ["O", "4a", 0.2294, 0.9637, 0.7512]], "relaxed_in": "r²SCAN", "starting_structure": "a calculated one from the Materials Project"}, "ground_state": {"method": "r²SCAN", "program": "our DFT code", "energy_above_hull_meV_per_atom": 17, "magnetic_order": "none"}, "notes_on_the_results": {"notes": ["With r²SCAN, VASP also ran the states that are stable or nearly so in a larger supercell, of 192 atoms whose images lie 14.4 Å apart, but at a charge of −3, a carrier that was held in the first cell didn't stay localised there. So they all keep the first cell's energies, of which that state's is less sure than usual.", "Its levels in HSE06 aren't settled, since not every run finished soundly.", "Counting from the valence-band top, the study from r²SCAN's energies, in HSE06's gap of 5.50 eV on r²SCAN's structure, has (+5/+4) at 0.47 eV; (+4/+3) at 2.27 eV; (+3/+2) at 2.77 eV; (+2/+1) at 3.46 eV; (+1/0) at 4.07 eV; (0/−1) at 4.23 eV; (−1/−2) at 5.00 eV. Not all of that study's levels are settled.", "These further numbers aren't settled. By HSE06's own states, at +5, +4, +3, +2, +1, 0, −1, −2 and −3, (+5/+4) lies 0.43 eV above the valence-band top, (+4/+3) lies 2.00 eV above the valence-band top, (+3/+2) lies 2.72 eV below the conduction-band bottom, (+2/+1) lies 1.82 eV below the conduction-band bottom, (+1/0) lies 1.15 eV below the conduction-band bottom, (0/−1) lies 1.03 eV below the conduction-band bottom and (−1/−2) lies 0.41 eV below the conduction-band bottom.", "This defect has settled charges or levels only in r²SCAN, so no other functional confirms them. The defect wasn't calculated in DD-RSH-CAM.", "Across a series of dopants between the atoms in this crystal, r²SCAN and HSE06 agree on the trend of the levels that both give as values. Among 10 dopants, 40 pairs of those levels have the same charges and lie at least 5% of the gap apart in some functional, and both put 40 of these pairs in the same order. That leaves out any level that one of them doesn't settle, on which they may agree less. On whether a dopant can turn positive, negative, both or neither anywhere in the gap, they agree for 10 of the 10 whose stable charges both give. DD-RSH-CAM has too few of those levels to be compared.", "The remaining notes are on the crystal's structure and ground state.", "The crystal lies 17 meV per atom above another structure of this formula, a measured one (COD 2300296) in space group P2_1/c."]}, "run_times": {"this_property": ["Our DFT code, r²SCAN single point (12 atoms, 72 k-points): 4 s on 4 vCPUs (AMD EPYC).", "Our DFT code, HSE06 single point with band energies (12 atoms, 36 k-points, bands at 8 k-points): 55 s on 16 vCPUs (Intel Xeon).", "Our DFT code, r²SCAN single point with band energies (12 atoms, 128 k-points, bands at 4 k-points): 6 s on 4 vCPUs (AMD EPYC).", "Our DFT code, r²SCAN DFPT Γ-point phonons, permittivity and Born charges with their ground state (12 atoms, 72 k-points, further k-points of its own for the field's response): 13 s on 16 vCPUs (AMD EPYC).", "pydefect, finite-size charge corrections, 89 runs: 2 to 4 s each on 4 vCPUs, summing to 3.5 min.", "Its runs, timed or not, include those on the perfect crystal, and the semilocal search for the defect's structures."]}}